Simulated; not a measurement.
{"formula": "AgTaO2F2", "space_group": "P2_1/m", "property": "spin–orbit splittings at the band edges", "method": {"name": "r²SCAN with spin–orbit coupling", "program": "dft", "known_error": "In our tests on 11 semiconductors with no atom heavier than tellurium, r²SCAN's split-off energies were typically 5% under the measured ones (in Carrier and Wei, arXiv:cond-mat/0403409), while its gaps are usually too narrow, and its spin splittings have had only one test against measurement (Sakano et al., arXiv:1205.3005)."}, "notes": ["The bands, and so the gap, were made self-consistent with spin–orbit coupling, with no atom moved.", "The crystal has an inversion, which with time reversal keeps every level twofold, so no band's spins are split.", "Coordinates of k are in the reciprocal axes of the conventional cell.", "The remaining notes are on the crystal's structure and ground state.", "r²SCAN puts Cu's and Ag's filled d levels too high, so such a compound's gap is typically 0.8 to 1.5 eV too narrow, and can close."], "caution": "The crystal's structure or ground state is in some doubt; see the notes after the results.", "structure": {"cell": {"a": 6.184, "b": 3.795, "c": 7.375, "beta": 86.86}, "sites": [["Ag", "2e", 0.1228, 0.25, 0.3874], ["Ta", "2e", 0.3448, 0.25, 0.8616], ["O", "2e", 0.1549, 0.25, 0.6881], ["O", "2e", 0.5944, 0.25, 0.0902], ["F", "2e", 0.1421, 0.25, 1.0703], ["F", "2e", 0.6052, 0.25, 0.6981]], "relaxed_in": "r²SCAN", "starting_structure": "a calculated one from the Open Quantum Materials Database"}, "values": {"r²SCAN_gap_without_the_coupling_eV": 3.02, "r²SCAN_gap_with_the_coupling_eV": 2.95, "valence_top_at": "zone-boundary point k = (0, 0, 0.5)", "conduction_bottom_at": "Γ", "valence_spin_splitting_meV": 0, "valence_spin_splitting_coefficient_α_eV_Å": 0, "conduction_spin_splitting_meV": 0, "conduction_spin_splitting_coefficient_α_eV_Å": 0}, "ground_state": {"method": "r²SCAN", "program": "dft", "energy_above_hull_meV_per_atom": 19, "magnetic_order": "none"}, "notes_on_the_results": {"notes": ["Without the coupling, neither edge is a threefold level that lies clear of the other bands, so no split-off energy is given.", "The remaining notes are on the crystal's structure and ground state.", "The crystal's relaxation moved far from the starting structure."]}, "run_times": {"this_property": ["r²SCAN+SOC single point with band energies (12 atoms, 60 k-points, with a search for the band edges over many further k-points): 10 s on 16 vCPUs (AMD EPYC)."]}}